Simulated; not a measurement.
{"formula": "Li2HfAl9", "space_group": "P4/mmm", "property": "orbital make-up of the electronic states", "method": {"name": "r²SCAN, with Löwdin's projections of the states", "program": "our DFT code", "known_error": "In our tests on 61 crystals, our DFT code and VASP agreed within 0.05 eV on a centre and 1 point on a share nine times in ten, but another choice of orbitals often changes a share by 10 to 60% of itself, and typically moves a centre by 0.1 eV, or by 0.3 for an early metal's d and 0.7 for a metal's p."}, "notes": ["Our DFT code projects the states on free atoms' orbitals, made orthogonal by Löwdin's method, and our own script averages over energy, so counts and shares are approximate.", "A shell's centre is the mean energy of the middle 80% of its filled states, over all its element's atoms, and its marks are the means around their 10% and 90% points. Its count includes its share of the bonds, so a formally empty shell has one too.", "Energies are from the Fermi level, and states are counted down to −17 eV. A shell may have gaps between its marks, so its centre is a mean and needn't be a level. Weight in a distant band can pull a mark far out, and the centre too.", "Densities of states are of both spins, and are converged to about 5%, except beside narrow peaks and in dips. Those at the Fermi level are averaged over about 0.1 eV, so beside a steep edge they take in its tail.", "The rest of the states lies in shells that aren't named, such as most elements' outer s, or in no orbital, as between the atoms. Most metals' empty p shells aren't projected on, so their neighbours' counts and shares take in part of that weight.", "These states are calculated without spin–orbit coupling, which would split Hf 5d."], "structure": {"cell": {"a": 4.004, "c": 12.153}, "sites": [["Li", "2g", 0, 0, 0.3366], ["Hf", "1a", 0, 0, 0], ["Al", "1c", 0.5, 0.5, 0], ["Al", "2e", 0, 0.5, 0.5], ["Al", "2h", 0.5, 0.5, 0.3351], ["Al", "4i", 0, 0.5, 0.1731]], "relaxed_in": "r²SCAN", "starting_structure": "a calculated one from the Alexandria database"}, "values": {"filled_shells": {"Hf 5d": {"electrons_per_atom": 3.6, "centre_eV": -2.7, "lower_mark_eV": -5.9, "upper_mark_eV": -0.7}, "Al 3p": {"electrons_per_atom": 2.2, "centre_eV": -3.81, "lower_mark_eV": -8.0, "upper_mark_eV": -0.9}}, "states_at_the_fermi_level_per_eV_per_atom": 0.29, "mean_states_per_eV_per_atom_in_ranges_from_the_fermi_level": {"−1.5 to 0 eV": 0.31, "−0.3 to 0 eV": 0.29, "0 to 0.3 eV": 0.31, "0 to 1.5 eV": 0.38}, "shares_at_the_fermi_level_percent": {"Al 3p": 58, "Hf 5d": 14, "the rest": 27}, "states_at_the_fermi_level_per_eV_per_atom_of_its_element": {"Hf 5d": 0.51, "Al 3p": 0.23}}, "ground_state": {"method": "r²SCAN", "program": "our DFT code", "energy_above_hull_meV_per_atom": 4, "magnetic_order": "none"}, "notes_on_the_results": {"notes": ["Within 1.5 eV of the Fermi level the density of states, per eV and atom and averaged over about 0.1 eV, is highest (0.51) at +0.80 eV. Within 1.5 eV of the Fermi level it is lowest (0.24) at −0.55 eV."]}, "run_times": {"this_property": ["Our DFT code, r²SCAN single point with density of states (12 atoms, 243 k-points, 1,536-point k-mesh for the density of states): 13 s on 16 vCPUs (Intel Xeon)."]}}